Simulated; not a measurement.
{"formula": "Ta4CSe5", "space_group": "C2/m", "property": "electric field gradients and quadrupole couplings", "method": {"name": "r²SCAN", "program": "dft", "known_error": "In our tests on 74 crystals, 83 quadrupole couplings of various elements lay typically 10% from the measured ones, and within 25% four times in five, though small ones can be far off."}, "notes": ["The gradients are for atoms at rest. Vzz is the tensor's principal value of largest size. A coupling is the size of eQVzz/h, for the isotope's tabulated quadrupole moment Q (Stone, IAEA, INDC(NDS)-0833, 2021). A site's number counts its element's sites in the structure's order.", "Spin–orbit coupling is left out, which can move the gradients at and beside Ta. In our tests it moved some heavy elements' by next to nothing, and Bi's in Bi₂Se₃ by over half."], "caution": "Some of these results are doubtful; see the notes after them.", "values": {"sites": {"Ta1": {"Vzz_1e21_V_per_m2": -9.74, "asymmetry": 0.99, "isotope": "181Ta", "quadrupole_coupling_size_MHz": 747, "highest_NQR_line_MHz": 143}, "Ta2": {"Vzz_1e21_V_per_m2": -7.38, "asymmetry": 0.56, "Vzz_axis": "at 76° to its shortest bond (to C)", "isotope": "181Ta", "quadrupole_coupling_size_MHz": 566, "highest_NQR_line_MHz": 117}, "C": {"Vzz_1e21_V_per_m2": -1.32, "asymmetry": 0.4}, "Se1": {"Vzz_1e21_V_per_m2": -23.8, "asymmetry": 0.5}, "Se2": {"Vzz_1e21_V_per_m2": 6.91, "asymmetry": 0.3}, "Se3": {"Vzz_1e21_V_per_m2": 3.15, "asymmetry": 0.76}}}, "structure": {"cell": {"a": 16.051, "b": 3.448, "c": 7.19, "beta": 103.14}, "sites": [["Ta", "4i", 0.1338, 0, 0.0689], ["Ta", "4i", 0.4987, 0, 0.2012], ["C", "2a", 0, 0, 0], ["Se", "2c", 0, 0, 0.5], ["Se", "4i", 0.3306, 0, 0.1702], ["Se", "4i", 0.3383, 0, 0.6594]], "relaxed_in": "r²SCAN", "starting_structure": "a calculated one from the Alexandria database"}, "ground_state": {"method": "r²SCAN", "program": "dft", "energy_above_hull_meV_per_atom": 22, "magnetic_order": "none"}, "notes_on_the_results": {"notes": ["At Ta2, a coarser mesh of k-points changes the gradient by 14%.", "By Löwdin's projections, Ta1's d orbitals hold 3.90 electrons, and dxy + dx²−y² − (dxz + dyz)/2 − dz² is 0.00, with z along the axis of Vzz; Ta2's d orbitals hold 3.88 electrons, and dxy + dx²−y² − (dxz + dyz)/2 − dz² is −0.08, with z along the axis of Vzz. These counts move charge from anions to cations, so they compare only between sites with like neighbours, and to about 0.03 electron. A positive imbalance makes Vzz more positive, but uneven p orbitals, which aren't counted, often outweigh it.", "At C, Se1, Se2 and Se3, a coarser mesh of k-points may change the gradient by up to a quarter, or by 0.04 × 10²¹ V/m² where it is small.", "Where the asymmetry is near 1, Vzz's sign and axis say little."]}, "run_times": {"this_property": ["r²SCAN single point with electric field gradients, 2 runs (10 atoms): 22 s (972 k-points) and 35 s (2,250 k-points) on 16 vCPUs (AMD EPYC).", "r²SCAN single point (10 atoms, 525 k-points): 16 s on 16 vCPUs (AMD EPYC).", "Together these used 19 vCPU-minutes."]}}